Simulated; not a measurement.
{"material": "amorphous SiO₂/largely crystalline HfO₂ with an oxide layer of 75% Gd and 25% Dy", "family": "dipole layers between amorphous silica and largely crystalline hafnia", "design": {"dopant": "Dy", "codopant": "Gd", "share": 75}, "added_cations_1e14_per_cm2": {"Dy": 1.81, "Gd": 5.44}, "method": "Learned potentials made this structure. NEP89 quenched the two films, and PET-MAD relaxed them, and then, with every mass set to 25 u, melted the middle of the stack at 5000 K, held it at 3200 K for 4.5 ps, cooled it to 1400 K in 9 ps and then to 100 K, and relaxed it. r²SCAN in VASP at 420 eV (PAW, Γ point, dipole correction) then relaxed it for up to 12 steps, towards 0.12 eV/Å. Atoms tagged 0 stayed where the potentials put them, and those tagged 2 moved as one body. A threshold shift is the vacuum step of a blank, which is the same stack with a layer of HfO₂, less this stack's. The learned potential is poor for open 4f shells, so it melted Y in place of Dy, and only the DFT relaxation tells the two apart. There Dy is trivalent, with its 4f electrons held in the core, so their levels are left out of the gap. The learned potential is poor for open 4f shells, so it melted Y in place of Gd, and only the DFT relaxation tells the two apart. There Gd is trivalent, with its 4f electrons held in the core, so their levels are left out of the gap. Our DFT code has no PAW file of Eu, Gd or Yb with 4f in the core, so VASP calculated these cells. The undoped ones are our DFT code's.", "check_against_measurements": "This method missed its check: for six elements, differences between mean shifts were 0.32 V off, where 0.25 was allowed and predicting no change gives 0.44. That supports a large change's direction, and not its size. The other quantities are unchecked. Measured with Dy alone, in other stacks: about −0.25 V from a 1 nm cap, of which an unknown share reached the interface (Van Elshocht et al., Journal of Vacuum Science and Technology B 27, 209, 2009). Measured with Gd alone, in other stacks: about −0.35 V from a cap of unknown dose, though +0.11 V without the gate's silicon overlayer (Caraveo-Frescas et al., Applied Physics Letters, 2012).", "limits": "There is no silicon channel, gate metal or fixed charge, and the layer was put at the interface by hand. The potentials have no explicit long-range electrostatics. PET-MAD's energies favour large dipoles more than r²SCAN's do, so it probably exaggerates differences between layers. The slab's free faces can set its gap. The melt's height is fixed by an assumed volume for each oxide, which the added thickness mostly repeats.", "note": "This is one small glass. Its step scatters from glass to glass by 0.6 to 1.2 V, depending on the layer, so only the mean of many is a prediction. A state's shares are of its weight inside VASP's PAW spheres, and another division would give other shares.", "caution": "Some of these results are doubtful; see the notes after them.", "zero_of_the_shifts": "The blank only adds HfO₂ to HfO₂, which should shift nothing, yet its vacuum step lies 0.26 ± 0.05 V from that of the stack with no layer, for an unknown cause. So the zero of these shifts is unsure by about that much, and those from the blank were mostly more negative than the measured ones.", "threshold_shift_of_all_cells_V": {"mean": -0.475, "standard_error": 0.069, "cells": 128, "mean_from_the_stack_with_no_layer": -0.21}, "r2SCAN": {"vacuum_step_hafnia_less_silica_eV": -0.838, "slab_gap_eV": 3.956, "highest_filled_state_shares": {"Si": 0.0, "O": 0.85, "Hf": 0.02, "Gd": 0.04, "Dy": 0.09}, "lowest_empty_state_shares": {"Si": 0.0, "O": 0.14, "Hf": 0.86, "Gd": 0.0, "Dy": 0.0}, "threshold_shift_V": -1.074, "largest_force_left_eV_per_angstrom": 0.42, "dopants": {"Dy": {"effective_coordination_number": 5.16, "oxygen_bond_angstrom": 2.219, "share_of_its_oxygens_on_Si": 0.27, "share_of_its_oxygens_on_Hf": 0.64}, "Gd": {"effective_coordination_number": 5.16, "oxygen_bond_angstrom": 2.272, "share_of_its_oxygens_on_Si": 0.35, "share_of_its_oxygens_on_Hf": 0.57}}, "Si_O_Si_bridges": 44, "oxygens_on_one_Si": 8, "O_O_bonds": 0}, "structure_from_the_learned_potentials": {"cell_angstrom": [10.5, 10.5, 29.0], "elements": "Si Si O O O O Si Si O Si Si Si O O Si O O O O O Si Si Si O Si Si O O Si Si O Si O O O O O Si Si O O O O O O O O O O O Si O Si O O O Si O O O Si O O O O O O O O Si Si O O O O O O O O Hf Hf O Hf Hf O O Hf O O Hf Hf O O O Hf O O O O O O O Hf O O Hf Hf Hf Hf O O Hf Hf O O O Hf Hf O O O O O O Hf O O Hf Hf O O O O Hf O O Hf O O O Hf O Hf O O Gd O Gd O O O Dy Gd O Dy O Gd O O O O Gd O Gd", "tags": "01010001011101111101010101100000111011110001101110110101101000011001101012222211222222211221121212121111111222211221222111212212121221111122111111111111111111111111", "positions_angstrom": [[0.085, 1.847, 6.137], [1.052, 8.149, 9.159], [5.733, 1.923, 8.799], [1.846, 2.199, 10.579], [9.48, 2.924, 5.506], [9.494, 8.159, 6.077], [8.336, 3.964, 6.133], [0.738, 9.926, 11.692], [6.788, 7.422, 5.847], [3.006, 3.212, 11.016], [6.852, 2.062, 9.932], [2.001, 0.133, 14.226], [6.843, 3.628, 5.558], [4.098, 6.886, 12.4], [5.033, 7.451, 11.213], [2.377, 4.521, 11.755], [6.106, 6.223, 10.992], [10.186, 9.021, 12.536], [8.656, 5.58, 6.028], [8.202, 7.62, 13.541], [0.212, 9.227, 6.428], [0.312, 2.313, 11.082], [4.4, 2.756, 8.404], [10.378, 0.761, 11.244], [8.275, 7.118, 6.509], [8.78, 7.052, 9.627], [1.325, 9.07, 10.456], [4.267, 8.167, 5.066], [3.259, 9.254, 5.816], [3.869, 7.798, 8.184], [1.657, 8.867, 5.705], [5.261, 3.991, 5.819], [7.55, 2.219, 15.328], [8.415, 5.585, 10.177], [3.153, 5.97, 16.383], [4.216, 2.88, 5.194], [5.593, 8.94, 11.743], [6.275, 10.344, 12.132], [7.22, 5.034, 11.155], [3.788, 3.543, 9.665], [1.594, 2.156, 5.588], [10.28, 0.24, 5.941], [2.362, 7.375, 8.612], [4.598, 7.838, 9.653], [2.008, 10.286, 12.62], [8.092, 7.309, 8.129], [8.259, 1.656, 9.24], [3.981, 2.45, 12.053], [6.806, 3.567, 10.534], [3.715, 9.208, 7.386], [4.382, 1.982, 13.534], [8.391, 8.151, 10.798], [5.203, 6.975, 5.745], [7.625, 4.808, 12.685], [8.313, 3.641, 7.713], [7.765, 10.009, 12.683], [8.617, 8.634, 12.368], [0.012, 2.103, 7.738], [10.391, 7.064, 9.436], [4.516, 6.73, 7.184], [3.172, 1.799, 5.865], [5.078, 5.465, 5.119], [3.427, 1.845, 7.476], [0.296, 3.111, 12.504], [10.032, 3.232, 9.985], [3.462, 0.288, 5.308], [4.916, 3.97, 7.431], [3.282, 1.185, 14.433], [6.43, 0.931, 10.987], [9.313, 2.744, 8.607], [1.191, 4.431, 12.926], [0.502, 9.185, 8.046], [0.362, 6.171, 19.916], [4.302, 4.269, 22.122], [1.825, 2.514, 23.879], [4.634, 6.018, 23.933], [9.884, 2.511, 23.934], [1.825, 6.016, 23.88], [5.504, 0.712, 13.351], [9.424, 6.154, 17.943], [3.191, 9.515, 22.406], [7.074, 9.517, 23.878], [5.779, 7.764, 23.508], [0.527, 4.261, 23.509], [4.301, 0.766, 22.122], [1.774, 7.766, 21.921], [0.526, 7.762, 23.508], [5.275, 2.005, 17.049], [7.804, 9.769, 15.874], [0.53, 0.762, 23.509], [8.442, 9.514, 22.406], [8.126, 5.942, 16.412], [5.571, 5.966, 20.058], [9.554, 0.763, 22.121], [4.114, 2.587, 18.534], [7.024, 7.762, 21.921], [5.638, 2.429, 19.855], [1.825, 9.514, 23.879], [0.338, 9.495, 20.133], [7.076, 6.017, 23.881], [4.981, 9.43, 16.524], [2.915, 9.502, 20.25], [6.763, 4.29, 19.773], [2.088, 4.236, 14.287], [7.856, 3.867, 18.133], [1.466, 7.817, 19.84], [1.372, 4.347, 19.855], [3.19, 6.018, 22.407], [5.776, 0.765, 23.509], [4.633, 9.515, 23.933], [7.072, 2.514, 23.878], [4.155, 9.438, 18.304], [9.404, 9.563, 18.687], [9.884, 6.012, 23.931], [1.774, 4.265, 21.923], [2.772, 7.895, 18.208], [8.441, 2.512, 22.407], [8.441, 6.013, 22.406], [4.631, 2.518, 23.934], [0.161, 0.606, 18.213], [5.699, 9.699, 19.544], [0.187, 5.977, 16.245], [9.552, 4.261, 22.122], [8.181, 2.524, 20.308], [3.191, 2.517, 22.406], [7.024, 0.764, 21.922], [0.42, 2.492, 19.935], [5.776, 4.266, 23.51], [9.472, 2.513, 18.461], [7.021, 4.266, 21.923], [8.108, 5.987, 20.041], [1.774, 0.767, 21.921], [9.552, 7.764, 22.119], [6.737, 7.614, 19.789], [8.045, 7.912, 18.22], [5.381, 7.501, 18.143], [6.914, 0.829, 19.874], [2.912, 2.486, 20.291], [4.302, 7.767, 22.12], [9.884, 9.512, 23.933], [1.599, 0.746, 19.785], [2.89, 5.986, 20.11], [4.014, 5.994, 18.358], [8.145, 9.528, 20.302], [8.143, 0.778, 18.283], [6.502, 3.916, 16.209], [2.62, 4.042, 18.2], [9.276, 0.954, 15.455], [5.24, 4.394, 18.131], [3.114, 0.75, 18.311], [0.646, 0.902, 14.546], [1.274, 4.111, 16.339], [1.675, 7.61, 16.262], [5.824, 5.93, 15.249], [6.06, 0.598, 15.621], [2.145, 9.302, 15.124], [8.834, 5.733, 14.143], [4.948, 3.247, 14.363], [10.11, 2.664, 16.547], [0.108, 7.977, 17.988], [0.232, 5.668, 13.169], [4.143, 5.444, 14.052], [10.445, 4.388, 18.348], [6.74, 7.784, 16.244]]}, "structure_after_r2SCAN": {"cell_angstrom": [10.5, 10.5, 29.0], "elements": "Si Si O O O O Si Si O Si Si Si O O Si O O O O O Si Si Si O Si Si O O Si Si O Si O O O O O Si Si O O O O O O O O O O O Si O Si O O O Si O O O Si O O O O O O O O Si Si O O O O O O O O Hf Hf O Hf Hf O O Hf O O Hf Hf O O O Hf O O O O O O O Hf O O Hf Hf Hf Hf O O Hf Hf O O O Hf Hf O O O O O O Hf O O Hf Hf O O O O Hf O O Hf O O O Hf O Hf O O Gd O Gd O O O Dy Gd O Dy O Gd O O O O Gd O Gd", "tags": "01010001011101111101010101100000111011110001101110110101101000011001101012222211222222211221121212121111111222211221222111212212121221111122111111111111111111111111", "positions_angstrom": [[0.085, 1.847, 6.137], [1.047, 8.155, 9.161], [5.733, 1.923, 8.799], [1.768, 2.173, 10.643], [9.48, 2.924, 5.506], [9.494, 8.159, 6.077], [8.336, 3.964, 6.133], [0.753, 9.985, 11.743], [6.788, 7.422, 5.847], [3.058, 3.053, 10.998], [6.896, 1.956, 9.88], [2.188, 0.181, 14.26], [6.843, 3.628, 5.558], [3.996, 6.998, 12.306], [5.05, 7.359, 11.159], [2.589, 4.474, 11.635], [6.026, 6.017, 11.08], [10.237, 9.065, 12.644], [8.656, 5.58, 6.028], [8.361, 7.395, 13.488], [0.212, 9.227, 6.428], [0.259, 2.417, 11.15], [4.4, 2.756, 8.404], [10.322, 0.882, 11.551], [8.275, 7.118, 6.509], [8.809, 7.008, 9.59], [1.214, 9.149, 10.446], [4.267, 8.167, 5.066], [3.259, 9.254, 5.816], [3.869, 7.798, 8.184], [1.657, 8.867, 5.705], [5.261, 3.991, 5.819], [7.618, 1.83, 14.565], [8.356, 5.556, 10.095], [3.402, 5.879, 15.757], [4.216, 2.88, 5.194], [5.816, 8.757, 11.636], [6.407, 10.186, 12.042], [7.237, 4.91, 11.104], [3.76, 3.488, 9.647], [1.594, 2.156, 5.588], [10.28, 0.24, 5.941], [2.362, 7.375, 8.612], [4.658, 7.78, 9.608], [2.029, 10.342, 12.642], [8.092, 7.309, 8.129], [8.303, 1.594, 9.169], [4.011, 2.156, 11.926], [6.825, 3.447, 10.497], [3.715, 9.208, 7.386], [4.559, 1.776, 13.401], [8.518, 8.088, 10.811], [5.203, 6.975, 5.745], [7.792, 4.605, 12.56], [8.313, 3.641, 7.713], [7.84, 9.843, 12.758], [8.722, 8.495, 12.389], [0.012, 2.103, 7.738], [10.422, 7.018, 9.405], [4.516, 6.73, 7.184], [3.172, 1.799, 5.865], [5.078, 5.465, 5.119], [3.427, 1.845, 7.476], [0.24, 3.453, 12.442], [9.978, 3.246, 10.0], [3.462, 0.288, 5.308], [4.916, 3.97, 7.431], [3.582, 1.013, 14.437], [6.611, 0.729, 10.869], [9.313, 2.744, 8.607], [1.453, 4.555, 12.808], [0.502, 9.185, 8.046], [0.426, 5.83, 19.222], [4.332, 3.942, 21.44], [1.856, 2.187, 23.197], [4.665, 5.692, 23.251], [9.915, 2.185, 23.252], [1.856, 5.689, 23.198], [5.604, 0.492, 13.209], [9.536, 5.756, 17.502], [3.222, 9.189, 21.724], [7.105, 9.19, 23.196], [5.81, 7.438, 22.826], [0.558, 3.934, 22.827], [4.332, 0.44, 21.44], [1.804, 7.44, 21.239], [0.557, 7.435, 22.826], [5.525, 1.568, 16.717], [8.48, 9.462, 15.737], [0.561, 0.435, 22.827], [8.473, 9.188, 21.724], [8.274, 5.565, 15.897], [5.603, 5.679, 19.414], [9.585, 0.436, 21.439], [4.15, 2.276, 17.948], [7.055, 7.435, 21.239], [5.612, 2.166, 19.335], [1.856, 9.187, 23.197], [0.345, 9.195, 19.31], [7.106, 5.69, 23.199], [5.172, 9.082, 15.887], [2.916, 9.164, 19.583], [6.729, 3.994, 19.182], [2.278, 3.979, 14.059], [7.89, 3.627, 17.633], [1.464, 7.547, 19.153], [1.461, 3.958, 19.205], [3.221, 5.691, 21.725], [5.807, 0.438, 22.827], [4.664, 9.188, 23.251], [7.102, 2.187, 23.196], [4.142, 9.106, 17.582], [9.294, 9.274, 17.781], [9.915, 5.686, 23.249], [1.805, 3.938, 21.241], [2.761, 7.584, 17.555], [8.472, 2.185, 21.725], [8.472, 5.686, 21.724], [4.662, 2.192, 23.252], [0.09, 0.394, 17.526], [5.645, 9.4, 18.88], [0.299, 5.389, 15.807], [9.582, 3.934, 21.44], [8.18, 2.164, 19.673], [3.222, 2.19, 21.724], [7.054, 0.437, 21.24], [0.45, 2.108, 19.36], [5.807, 3.939, 22.828], [9.406, 2.151, 17.949], [7.052, 3.94, 21.241], [8.147, 5.671, 19.48], [1.805, 0.44, 21.24], [9.583, 7.437, 21.437], [6.762, 7.336, 19.156], [8.066, 7.493, 17.637], [5.395, 7.226, 17.549], [6.82, 0.519, 19.227], [2.928, 2.212, 19.63], [4.333, 7.44, 21.438], [9.915, 9.186, 23.251], [1.562, 0.392, 19.101], [2.931, 5.62, 19.448], [4.082, 5.714, 17.724], [8.147, 9.234, 19.567], [7.994, 0.531, 17.631], [6.771, 3.631, 15.664], [2.646, 3.681, 17.507], [9.469, 0.728, 14.629], [5.244, 4.06, 17.506], [3.123, 0.448, 17.671], [1.099, 1.31, 14.613], [1.185, 3.322, 15.833], [1.614, 7.193, 15.55], [6.012, 5.641, 14.848], [6.49, 0.234, 15.48], [2.04, 9.309, 15.074], [9.218, 5.426, 13.892], [5.113, 3.121, 14.053], [9.706, 2.451, 15.949], [0.091, 7.589, 17.301], [0.79, 5.96, 13.156], [4.278, 5.282, 13.75], [10.479, 3.924, 17.828], [6.912, 7.41, 15.654]]}, "notes_on_the_results": {"known_limit": "Where our DFT code holds a lanthanide's 4f shell in the core, it uses pslibrary's PAW files with an added f projector. That projector was set by agreement with VASP, so a repeat in VASP isn't wholly independent. "}, "run_times": ["melt and quench of 2 cells with the learned potential PET-MAD, 64 runs (164 atoms): 1,963 to 4,196 s each on 4 vCPUs (AMD EPYC, Intel Xeon).", "r²SCAN relaxation in VASP, 128 runs (164 atoms): 984 to 3,728 s each on 16 vCPUs (AMD EPYC, Intel Xeon).", "HSE06 single point in VASP, 4 runs (164 atoms): 1,331 to 1,927 s each on 16 vCPUs (AMD EPYC, Intel Xeon)."]}